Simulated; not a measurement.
{"formula": "V4MoFe3", "space_group": "Pmmm", "property": "orbital make-up of the electronic states", "method": {"name": "r²SCAN, with Löwdin's projections of the states", "program": "our DFT code", "known_error": "In our tests on 61 crystals, our DFT code and VASP agreed within 0.05 eV on a centre and 1 point on a share nine times in ten, but another choice of orbitals often changes a share by 10 to 60% of itself, and typically moves a centre by 0.1 eV, or by 0.3 for an early metal's d and 0.7 for a metal's p."}, "notes": ["Our DFT code projects the states on free atoms' orbitals, made orthogonal by Löwdin's method, and our own script averages over energy, so counts and shares are approximate.", "A shell's centre is the mean energy of the middle 80% of its filled states, over all its element's atoms, and its marks are the means around their 10% and 90% points. Its count includes its share of the bonds, so a formally empty shell has one too.", "Energies are from the Fermi level, and states are counted down to −12 eV, or −17 for V 3d and Mo 4d. A shell may have gaps between its marks, so its centre is a mean and needn't be a level. Weight in a distant band can pull a mark far out, and the centre too.", "Densities of states are of both spins, and are converged to about 5%, except beside narrow peaks and in dips. Those at the Fermi level are averaged over about 0.1 eV, so beside a steep edge they take in its tail.", "The rest of the states lies in shells that aren't named, such as most elements' outer s, or in no orbital, as between the atoms. Most metals' empty p shells aren't projected on, so their neighbours' counts and shares take in part of that weight.", "The remaining notes are on the crystal's structure and ground state.", "r²SCAN puts the magnetic metals Cr, Fe and Co too low in energy beside many of their compounds, so one that has been made can seem unstable, most of all where that element is among its competing phases.", "r²SCAN can give a metal moments that are too large, or that the real one lacks, and can choose the wrong order."], "structure": {"cell": {"a": 2.992, "b": 4.186, "c": 8.379}, "sites": [["V", "1a", 0, 0, 0], ["V", "1c", 0, 0, 0.5], ["V", "2r", 0, 0.5, 0.2549], ["Mo", "1f", 0.5, 0.5, 0], ["Fe", "1h", 0.5, 0.5, 0.5], ["Fe", "2s", 0.5, 0, 0.2535]], "relaxed_in": "r²SCAN", "starting_structure": "a calculated one from the Alexandria database"}, "values": {"filled_shells": {"V 3d": {"electrons_per_atom": 3.9, "centre_eV": -2.16, "lower_mark_eV": -4.1, "upper_mark_eV": -0.6}, "Mo 4d": {"electrons_per_atom": 5.5, "centre_eV": -2.55, "lower_mark_eV": -4.3, "upper_mark_eV": -1.0}, "Fe 3d": {"electrons_per_atom": 6.7, "centre_eV": -2.98, "lower_mark_eV": -4.4, "upper_mark_eV": -1.1}}, "states_at_the_fermi_level_per_eV_per_atom": 0.73, "mean_states_per_eV_per_atom_in_ranges_from_the_fermi_level": {"−1.5 to 0 eV": 0.95, "−0.3 to 0 eV": 0.66, "0 to 0.3 eV": 0.73, "0 to 1.5 eV": 1.19}, "shares_at_the_fermi_level_percent": {"V 3d": 58, "Fe 3d": 22, "Mo 4d": 4, "the rest": 16}, "states_at_the_fermi_level_per_eV_per_atom_of_its_element": {"V 3d": 0.84, "Mo 4d": 0.23, "Fe 3d": 0.44}}, "ground_state": {"method": "r²SCAN", "program": "our DFT code", "energy_above_hull_meV_per_atom": 53, "magnetic_order": "ferrimagnetic"}, "notes_on_the_results": {"notes": ["Within 1.5 eV of the Fermi level the density of states, per eV and atom and averaged over about 0.1 eV, is highest (1.56) at the upper end of that range. Within 1.5 eV of the Fermi level it is lowest (0.59) at −0.30 eV."]}, "run_times": {"this_property": ["Our DFT code, r²SCAN single point with density of states (8 atoms, 540 k-points, 2,816-point k-mesh for the density of states, spin-polarised): 56 s on 16 vCPUs (AMD EPYC)."]}}